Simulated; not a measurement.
{"formula": "Ta8Rh", "space_group": "I4/mmm", "property": "orbital make-up of the electronic states", "method": {"name": "r²SCAN, with Löwdin's projections of the states", "program": "our DFT code", "known_error": "In our tests on 61 crystals, our DFT code and VASP agreed within 0.05 eV on a centre and 1 point on a share nine times in ten, but another choice of orbitals often changes a share by 10 to 60% of itself, and typically moves a centre by 0.1 eV, or by 0.3 for an early metal's d and 0.7 for a metal's p."}, "notes": ["Our DFT code projects the states on free atoms' orbitals, made orthogonal by Löwdin's method, and our own script averages over energy, so counts and shares are approximate.", "A shell's centre is the mean energy of the middle 80% of its filled states, over all its element's atoms, and its marks are the means around their 10% and 90% points. Its count includes its share of the bonds, so a formally empty shell has one too.", "Energies are from the Fermi level, and states are counted down to −12 eV, or −17 for Ta 5d. A shell may have gaps between its marks, so its centre is a mean and needn't be a level. Weight in a distant band can pull a mark far out, and the centre too.", "Densities of states are of both spins, and are converged to about 5%, except beside narrow peaks and in dips. Those at the Fermi level are averaged over about 0.1 eV, so beside a steep edge they take in its tail.", "The rest of the states lies in shells that aren't named, such as most elements' outer s, or in no orbital, as between the atoms. Most metals' empty p shells aren't projected on, so their neighbours' counts and shares take in part of that weight.", "These states are calculated without spin–orbit coupling, which would split Ta 5d."], "values": {"filled_shells": {"Ta 5d": {"electrons_per_atom": 4.0, "centre_eV": -1.93, "lower_mark_eV": -4.2, "upper_mark_eV": -0.4}, "Rh 4d": {"electrons_per_atom": 8.2, "centre_eV": -3.23, "lower_mark_eV": -4.5, "upper_mark_eV": -1.4}}, "states_at_the_fermi_level_per_eV_per_atom": 0.81, "mean_states_per_eV_per_atom_in_ranges_from_the_fermi_level": {"−1.5 to 0 eV": 1.25, "−0.3 to 0 eV": 1.05, "0 to 0.3 eV": 0.72, "0 to 1.5 eV": 0.66}, "shares_at_the_fermi_level_percent": {"Ta 5d": 78, "Rh 4d": 5, "the rest": 17}, "states_at_the_fermi_level_per_eV_per_atom_of_its_element": {"Ta 5d": 0.71, "Rh 4d": 0.36}}, "structure": {"cell": {"a": 9.713, "c": 3.33}, "sites": [["Ta", "8h", 0.335, 0.335, 0], ["Ta", "8i", 0.3322, 0, 0], ["Rh", "2a", 0, 0, 0]], "relaxed_in": "r²SCAN", "starting_structure": "a calculated one from the Alexandria database"}, "ground_state": {"method": "r²SCAN", "program": "our DFT code", "energy_above_hull_meV_per_atom": 2, "magnetic_order": "none"}, "notes_on_the_results": {"notes": ["Within 1.5 eV of the Fermi level the density of states, per eV and atom and averaged over about 0.1 eV, is highest (1.52) at the lower end of that range. Within 1.5 eV of the Fermi level it is lowest (0.43) at +0.55 eV."]}, "run_times": {"this_property": ["Our DFT code, r²SCAN single point with density of states (9 atoms, 11×11×11 k-mesh, 21×21×21 k-mesh for the density of states): 52 s on 16 vCPUs (AMD EPYC)."]}}